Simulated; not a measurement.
{"formula": "YRhGe3", "space_group": "I4mm", "property": "orbital make-up of the electronic states", "method": {"name": "r²SCAN, with Löwdin's projections of the states", "program": "our DFT code", "known_error": "In our tests on 61 crystals, our DFT code and VASP agreed within 0.05 eV on a centre and 1 point on a share nine times in ten, but another choice of orbitals often changes a share by 10 to 60% of itself, and typically moves a centre by 0.1 eV, or by 0.3 for an early metal's d and 0.7 for a metal's p."}, "notes": ["Our DFT code projects the states on free atoms' orbitals, made orthogonal by Löwdin's method, and our own script averages over energy, so counts and shares are approximate.", "A shell's centre is the mean energy of the middle 80% of its filled states, over all its element's atoms, and its marks are the means around their 10% and 90% points. Its count includes its share of the bonds, so a formally empty shell has one too.", "Energies are from the Fermi level, and states are counted down to −12 eV, or −17 for Y 4d, Ge 4s and Ge 4p. A shell may have gaps between its marks, so its centre is a mean and needn't be a level. Weight in a distant band can pull a mark far out, and the centre too.", "Densities of states are of both spins, and are converged to about 5%, except beside narrow peaks and in dips. Those at the Fermi level are averaged over about 0.1 eV, so beside a steep edge they take in its tail.", "The rest of the states lies in shells that aren't named, such as most elements' outer s, or in no orbital, as between the atoms. Most metals' empty p shells aren't projected on, so their neighbours' counts and shares take in part of that weight.", "The d shell of Y is wide enough to take in part of the neighbours' states, so its weight in the filled states and at the Fermi level can be too high."], "structure": {"cell": {"a": 4.339, "c": 10.021}, "sites": [["Y", "2a", 0, 0, 0], ["Rh", "2a", 0, 0, 0.338], ["Ge", "2a", 0, 0, 0.5731], ["Ge", "4b", 0, 0.5, 0.2325]], "relaxed_in": "r²SCAN", "starting_structure": "a calculated one from the Open Quantum Materials Database"}, "values": {"filled_shells": {"Y 4d": {"electrons_per_atom": 2.0, "centre_eV": -3.09, "lower_mark_eV": -8.9, "upper_mark_eV": -0.7}, "Rh 4d": {"electrons_per_atom": 8.4, "centre_eV": -3.47, "lower_mark_eV": -5.6, "upper_mark_eV": -1.6}, "Ge 4s": {"electrons_per_atom": 1.4, "centre_eV": -8.93, "lower_mark_eV": -12.0, "upper_mark_eV": -3.2}, "Ge 4p": {"electrons_per_atom": 2.7, "centre_eV": -3.93, "lower_mark_eV": -8.6, "upper_mark_eV": -1.1}}, "states_at_the_fermi_level_per_eV_per_atom": 0.27, "mean_states_per_eV_per_atom_in_ranges_from_the_fermi_level": {"−1.5 to 0 eV": 0.37, "−0.3 to 0 eV": 0.27, "0 to 0.3 eV": 0.27, "0 to 1.5 eV": 0.36}, "shares_at_the_fermi_level_percent": {"Ge 4p": 43, "Y 4d": 21, "Rh 4d": 21, "Ge 4s": 10, "the rest": 6}, "states_at_the_fermi_level_per_eV_per_atom_of_its_element": {"Y 4d": 0.29, "Rh 4d": 0.29, "Ge 4s": 0.044, "Ge 4p": 0.2}}, "ground_state": {"method": "r²SCAN", "program": "our DFT code", "energy_above_hull_meV_per_atom": 64, "magnetic_order": "none"}, "notes_on_the_results": {"notes": ["Within 1.5 eV of the Fermi level the density of states, per eV and atom and averaged over about 0.1 eV, is highest (0.73) at the upper end of that range. Within 1.5 eV of the Fermi level it is lowest (0.24) at +0.80 eV."]}, "run_times": {"this_property": ["Our DFT code, r²SCAN single point with density of states (5 atoms, 9×9×9 k-mesh, 17×17×17 k-mesh for the density of states): 2.0 min on 4 vCPUs (Intel Xeon)."]}}